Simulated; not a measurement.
{"formula": "MnCr2HfS6", "space_group": "R3", "property": "effective masses", "method": {"name": "r²SCAN without spin–orbit coupling or phonons, as the bare bands' conductivity masses, averaged over each edge's carriers at 300 K", "program": "The DFT code and BoltzTraP2 26.3.1", "known_error": "We have no test on magnets, whose masses depend strongly on the functional."}, "notes": ["A carrier's mass is the harmonic mean over directions.", "The distance to the next band is the least at one k-point, among the states within 0.1 eV of the edge.", "A density-of-states mass is that of one band with both spins which would hold as many carriers.", "The moments are held in their order, which a real crystal may have lost at 300 K. Another order, even of nearly the same energy, can halve or double a heavy mass.", "Coordinates of k are in the reciprocal axes of the conventional cell.", "The remaining notes are on the crystal's structure and ground state.", "r²SCAN can choose the wrong magnetic order, or give one to a crystal that really has none."], "caution": "Some of these results are doubtful; see the notes after them.", "values": {"electron_mass_mₑ": 1.3, "electron_masses_by_direction_mₑ": {"in the ab plane": 1.2, "along c": 1.5}, "electron_density_of_states_mass_mₑ": 2.5, "effective_density_of_conduction_states_at_300_K_per_cm3": 9.8e+19, "conduction_bottom_at": "zone-boundary point k = (0, 0.5, 1)", "distance_to_the_next_conduction_band_of_its_spin_eV": 0.33, "distance_to_the_conduction_bottom_of_the_other_spin_eV": 0.57, "hole_mass_mₑ": 1.6, "hole_masses_by_direction_mₑ": {"in the ab plane": 2.1, "along c": 1.1}, "hole_density_of_states_mass_mₑ": 4.1, "effective_density_of_valence_states_at_300_K_per_cm3": 2.1e+20, "valence_top_at": "near k = (0.31, 0, 0.64)", "distance_to_the_next_valence_band_of_its_spin_eV": 0.0, "distance_to_the_valence_top_of_the_other_spin_eV": 0.51}, "structure": {"cell": {"a": 6.177, "c": 16.871}, "sites": [["Mn", "3a", 0, 0, 0], ["Cr", "3a", 0, 0, 0.1916], ["Cr", "3a", 0, 0, 0.6919], ["Hf", "3a", 0, 0, 0.5035], ["S", "9b", 0.0302, 0.6866, 0.2678], ["S", "9b", 0.0301, 0.3469, 0.7668]], "relaxed_in": "r²SCAN", "starting_structure": "a calculated one from the Alexandria database"}, "ground_state": {"method": "r²SCAN", "program": "dft", "energy_above_hull_meV_per_atom": 101, "magnetic_order": "ferrimagnetic"}, "notes_on_the_results": {"notes": ["HSE06 puts the valence top near k = (0.2, 0, 0.5), so the holes' masses may differ from these.", "The gap of these bands, 0.57 eV, is well under HSE06's, 1.36, but HSE06 can overstate the gaps of such compounds, so either may be the nearer.", "The real crystal may be a metal, without these band edges.", "The remaining notes are on the crystal's structure and ground state.", "Without a U, the gap in r²SCAN of a compound with moments on an open d shell can be several times too narrow."]}, "run_times": {"this_property": ["r²SCAN single point with band energies, 6 runs (10 atoms, 6×6×6 k-mesh, spin-polarised): from 11 s (bands at 1 k-point) to 52 s (bands at 320 k-points) on 16 vCPUs (AMD EPYC), summing to 3.0 min.", "BoltzTraP2, band interpolation and Boltzmann transport (10 atoms, 4 bands, 584 irreducible k-points): 11 s on 4 vCPUs (AMD EPYC).", "Together these used 48 vCPU-minutes."]}}